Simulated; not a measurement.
{"formula": "Mg(NH3)(H5BN)2", "space_group": "P2_1/c", "property": "surface energy and band edges", "of": {"face": "(1 1 0)", "termination": "half a plane of H, with half a plane of H at 0.97 Å, HB at 1.19 Å, 2 H (out of H2B) at 1.35 Å, half a plane of N2H4 at 1.59 Å, half a plane of H at 1.85 Å, half a plane of N2H4 at 2.03 Å, B (out of H2B) at 2.37 Å, half a plane of H at 2.65 Å, 2 H at 2.94 Å, 2 H at 3.34 Å, MgN2 at 3.49 Å, half a plane of H at 3.73 Å and MgH2 at 3.96 Å beneath it as cut"}, "method": {"name": "r²SCAN+rVV10 on a slab, with HSE06 for the band edges that are marked so", "program": "dft", "known_error": "In our tests on ten faces, ionisation energies were on average 0.4 eV off in HSE06 and 0.8 in r²SCAN, and up to 1.1 and 1.7 too low (MgO), and seven faces' affinities 0.3 and 0.4 eV off on average, and up to 0.9 and 1.2; the surface energy is untested."}, "notes": ["The band edges are the crystal's own, and leave out the face's states in the gap.", "Layers, chains or molecules can stay where the learned potential left them, with forces under the limit, so the outer atoms' moves are unsure.", "The cut isn't flat, but goes round some atoms.", "The cut breaks 2.0 H–Mg (2.06 Å) bonds per nm², for the two new faces together.", "The slab is bare and stoichiometric. A learned potential (PET-OMat) chose its cut and starting positions, from which r²SCAN+rVV10 relaxed it, with its middle held. A reconstruction may have been missed.", "The remaining notes are on the crystal's structure and ground state.", "The gap in r²SCAN+rVV10 is typically 20 to 30% too narrow, by our tests."], "caution": "Some of these results are doubtful; see the notes after them.", "values": {"surface_energy_J_per_m2": 0.26, "ionisation_energy_eV": 6.78, "electron_affinity_eV": 1.22, "ionisation_energy_hse06_eV": 7.4, "electron_affinity_hse06_eV": 0.81, "gap_at_face_eV": 4.57, "filled_surface_states_above_valence_top_eV": 0.72, "empty_surface_states_below_conduction_bottom_eV": 0.28, "tensile_surface_stress_averaged_over_directions_N_per_m": 0.1, "outer_atoms_move_out_from_slab_middle_A": {"H": -0.28}}, "structure": {"cell": {"a": 7.816, "b": 8.923, "c": 8.526, "beta": 95.29}, "sites": [["N", "4e", 0.0322, 0.0038, 0.2164], ["N", "4e", 0.3311, 0.6081, 0.9724], ["N", "4e", 0.414, 0.1241, 0.165], ["H", "4e", -0.0023, 0.0802, 0.1305], ["H", "4e", 0.0118, 0.0584, 0.318], ["H", "4e", 0.0577, 0.6995, 0.9955], ["H", "4e", 0.0583, 0.0788, 0.7943], ["H", "4e", 0.2197, 0.7175, 0.1868], ["H", "4e", 0.2608, 0.1561, 0.6718], ["H", "4e", 0.2448, 0.6492, 0.498], ["H", "4e", 0.3158, 0.507, 0.0253], ["H", "4e", 0.2743, 0.224, 0.3702], ["H", "4e", 0.3985, 0.1451, 0.0472], ["H", "4e", 0.4548, 0.6384, 0.0056], ["H", "4e", 0.4758, 0.1624, 0.8163], ["H", "4e", 0.4578, 0.6056, 0.3112], ["Mg", "4e", 0.2917, 0.5712, 0.7283], ["B", "4e", 0.2083, 0.7228, 0.0401], ["B", "4e", 0.3531, 0.2375, 0.7582]], "relaxed_in": "r²SCAN+rVV10", "starting_structure": "a calculated one from the Materials Project", "slab": {"atoms": 228, "thickness_A": 17.6, "surface_cell": {"a": 8.53, "b": 11.86, "gamma": 86.5}}}, "ground_state": {"method": "r²SCAN+rVV10", "program": "dft", "energy_above_hull_meV_per_atom": 13, "magnetic_order": "none"}, "notes_on_the_results": {"notes": ["The lowest of the face's empty states lies only 1.50 eV under the vacuum level, and so may reach well outside the face.", "The gap at the face isn't converged with thickness: a thinner slab's is at most 4.17 eV."]}, "run_times": {"this_property": ["The learned potential PET-OMat, first guess at the structure, which DFT may not use (76 atoms): 19 s on 4 vCPUs (Intel Xeon).", "The learned potential PET-OMat, screening and relaxations of candidate slabs, 6 runs: from 9 s (at most 128 atoms) to 32 min (at most 200 atoms, 7 faces) on 16 vCPUs (AMD EPYC), summing to 50 min.", "r²SCAN+rVV10 relaxation in a fixed cell, 9 runs (cell with vacuum): from 51 s (228 atoms, 4 k-points, 5 steps) to 2.3 min (228 atoms, 4 k-points, 17 steps) on 16 vCPUs (Intel Xeon), summing to 13 min.", "r²SCAN+rVV10 single point, 15 runs: from 10 s (76 atoms, 3×3×3 k-mesh) to 58 s (228 atoms, 9 k-points, cell with vacuum) on 16 vCPUs (Intel Xeon), summing to 8.7 min.", "r²SCAN+rVV10 single point (76 atoms, 36 k-points): 11 s on 16 vCPUs (AMD EPYC).", "r²SCAN+rVV10 single point with band energies, 6 runs: from 8 s (76 atoms, 12 k-points, bands at 1 k-point) to 2.7 min (228 atoms, 6 k-points, bands at 17 k-points, cell with vacuum) on 16 vCPUs (Intel Xeon), summing to 8.7 min.", "HSE06 single point with band energies (76 atoms, 12 k-points, bands at 3 k-points): 43 s on 16 vCPUs (AMD EPYC).", "HSE06 single point, 4 runs (152 atoms, 4 k-points, cell with vacuum): 1.9 to 2.2 min each on 16 vCPUs (Intel Xeon), summing to 8.0 min.", "Together these used 24 vCPU-hours.", "These runs were for 5 cuts of its faces together."]}}